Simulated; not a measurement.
{"formula": "C15H17F2NO", "space_group": "P-1", "property": "effective masses", "method": {"name": "r²SCAN+rVV10 without spin–orbit coupling or phonons, as the bare bands' conductivity masses, averaged over each edge's carriers at 300 K", "program": "The DFT code and BoltzTraP2 26.3.1"}, "notes": ["A carrier's mass is the harmonic mean over directions.", "The distance to the next band is the least at one k-point, among the states within 0.1 eV of the edge.", "A density-of-states mass gives the effective density of states at 300 K, and can lie under the conductivity mass where a band isn't parabolic.", "Values are capped at 50 mₑ. A heavier mass is only rough, and the interpolation's noise can make it far too light.", "Coordinates of k are in the reciprocal axes of the conventional cell.", "The remaining notes are on the crystal's structure and ground state.", "In a crystal of molecules, the gap in r²SCAN+rVV10 was typically 35 to 45% narrower than by G₀W₀ in our tests."], "structure": {"cell": {"a": 5.501, "b": 10.303, "c": 11.332, "alpha": 75.88, "beta": 91.13, "gamma": 78.47}, "sites": [["C", "2i", -0.0073, 0.2553, 0.0359], ["C", "2i", 0.0146, 0.7707, 0.7466], ["C", "2i", 0.1066, 0.7924, 0.8539], ["C", "2i", 0.1799, 0.2977, 0.2495], ["C", "2i", 0.1871, 0.3249, 0.0311], ["C", "2i", 0.2718, 0.4572, 0.631], ["C", "2i", 0.2799, 0.3446, 0.1392], ["C", "2i", 0.3004, 0.1543, 0.5965], ["C", "2i", 0.301, 0.3762, 0.9132], ["C", "2i", 0.3642, 0.6006, 0.2934], ["C", "2i", 0.4164, 0.3231, 0.7167], ["C", "2i", 0.4134, 0.9147, 0.2036], ["C", "2i", 0.4697, 0.1891, 0.6807], ["C", "2i", 0.4507, 0.1419, 0.896], ["C", "2i", 0.4551, 0.8252, 0.4456], ["H", "2i", 0.0758, 0.7635, 0.0475], ["H", "2i", 0.0929, 0.8075, 0.661], ["H", "2i", 0.098, 0.5042, 0.6628], ["H", "2i", 0.1903, 0.4762, 0.8634], ["H", "2i", 0.2563, 0.8472, 0.8509], ["H", "2i", 0.257, 0.3139, 0.332], ["H", "2i", 0.2444, 0.4534, 0.5363], ["H", "2i", 0.2242, 0.6346, 0.3528], ["H", "2i", 0.2145, 0.915, 0.1957], ["H", "2i", 0.2723, 0.5938, 0.2094], ["H", "2i", 0.3165, 0.9152, 0.4485], ["H", "2i", 0.3175, 0.0815, 0.9369], ["H", "2i", 0.4183, 0.8582, 0.0298], ["H", "2i", 0.4358, 0.3947, 0.1383], ["H", "2i", 0.4504, 0.7319, 0.5145], ["H", "2i", 0.486, 0.3923, 0.9375], ["H", "2i", 0.4296, 0.019, 0.2016], ["O", "2i", 0.4704, 0.5275, 0.6452], ["N", "2i", 0.3168, 0.2821, 0.8353], ["F", "2i", 0.0899, 0.2458, 0.5431], ["F", "2i", 0.2475, 0.0276, 0.6227]], "relaxed_in": "r²SCAN+rVV10", "starting_structure": "a measured one from the Crystallography Open Database"}, "values": {"electron_mass_mₑ": 3.7, "electron_masses_by_direction_mₑ": {"along a": 1.3, "at 11° from b": 27, "normal to the ab plane": "over 50"}, "electron_density_of_states_mass_mₑ": 5.1, "effective_density_of_conduction_states_at_300_K_per_cm3": 2.9e+20, "conduction_bottom_at": "zone-boundary point k = (0.5, 0, −0.5)", "distance_to_the_next_conduction_band_eV": 0.17, "hole_mass_mₑ": 6.5, "hole_masses_by_direction_mₑ": {"at 8° from a": 3.0, "at 13° from the normal to the ac plane": 8.6, "at 4° from the normal to the ab plane": "over 50"}, "hole_density_of_states_mass_mₑ": 5.4, "effective_density_of_valence_states_at_300_K_per_cm3": 3.1e+20, "valence_top_at": "zone-boundary point k = (0, 0.5, 0.5)", "distance_to_the_next_valence_band_eV": 0.1}, "ground_state": {"method": "r²SCAN+rVV10", "program": "dft", "energy_above_hull_meV_per_atom": 278, "magnetic_order": "none"}, "notes_on_the_results": {"notes": ["Electrons, whose edge lies at the zone-boundary point k = (0.5, 0, −0.5): 1.30 mₑ along a, 26.9 at 11° from b and 620 normal to the ab plane, with a harmonic mean of 3.71. Their density-of-states mass, with all bands and valleys, is 5.12 mₑ. At the edge's own wavevector, the next band lies 0.24 eV higher. Among the states within 0.1 eV of the edge, that vertical distance falls to about 0.17 eV.", "Holes, whose edge lies at the zone-boundary point k = (0, 0.5, 0.5): 3.01 mₑ at 8° from a, 8.57 at 13° from the normal to the ac plane and 73 at 4° from the normal to the ab plane, with a harmonic mean of 6.48. Their density-of-states mass, with all bands and valleys, is 5.36 mₑ. At the edge's own wavevector, the next band lies 0.22 eV lower. Among the states within 0.1 eV of the edge, that vertical distance falls to about 0.10 eV.", "The remaining notes are on the crystal's structure and ground state.", "Its volume ends 8% smaller than in the measured structure from which it began. The calculation leaves out thermal and zero-point expansion."], "on_the_method": {"known_error": "We have no test on crystals of molecules or on bands as narrow as its electrons' and holes', whose masses depend strongly on the functional, and whose real carriers often hop as small polarons."}}, "run_times": {"this_property": ["r²SCAN+rVV10 single point with band energies, 5 runs (72 atoms, 16 k-points): from 26 s (bands at 50 k-points) to 89 s (bands at 299 k-points) on 16 vCPUs (Intel Xeon), summing to 4.2 min.", "BoltzTraP2, band interpolation and Boltzmann transport (72 atoms, 6 bands, 364 irreducible k-points): 4 s on 4 vCPUs (Intel Xeon).", "Together these used 67 vCPU-minutes."]}}